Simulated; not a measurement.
{"formula": "MgNi2IrO6", "space_group": "R3", "property": "electric field gradients and quadrupole couplings", "method": {"name": "r²SCAN+U (U = 2.4 eV on Ni)", "program": "our DFT code", "known_error": "These runs use our DFT code's usual PAW data, as the ground state did."}, "notes": ["The gradients are for atoms at rest. Vzz is the tensor's principal value of largest size. A coupling is the size of eQVzz/h, for the isotope's tabulated quadrupole moment Q (Stone, IAEA, INDC(NDS)-0833, 2021). A site's number counts its element's sites in the structure's order.", "Spin–orbit coupling is left out, which can move the gradients at and beside Ir. In our tests it moved some heavy elements' by next to nothing, and Bi's in Bi₂Se₃ by over half.", "The gradients are those of the magnetic state, whose order, uneven filling of the orbitals or slight distortion can give a site a gradient or an asymmetry that the structure's symmetry forbids. Where it makes a site's atoms differ, the largest is given. An NQR line leaves out the hyperfine field of that order, which would split it.", "The gradient at Ir depends on how its open d shell is filled, which spin–orbit coupling, left out here, can change. In our tests on four salts of Fe with nearly degenerate d orbitals, the splittings were mostly 1.6 to 3 times too large.", "The remaining notes are on the crystal's structure and ground state.", "The ground state's two gaps alone don't show whether spin–orbit coupling has inverted the bands.", "With spin–orbit coupling a gap in r²SCAN+U is usually too narrow, unless the bands are inverted, so it needn't be nearer the real one than the gap without.", "The magnetic orders were compared without spin–orbit coupling, which is strong on Ir, and can change which is lowest.", "r²SCAN+U can choose the wrong magnetic order, or give one to a crystal that really has none."], "caution": "Some of these results are doubtful; see the notes after them.", "structure": {"cell": {"a": 5.07, "c": 13.724}, "sites": [["Mg", "3a", 0, 0, 0], ["Ni", "3a", 0, 0, 0.2034], ["Ni", "3a", 0, 0, 0.7083], ["Ir", "3a", 0, 0, 0.5094], ["O", "9b", 0.0074, 0.3596, 0.7725], ["O", "9b", 0.0379, 0.6679, 0.2681]], "relaxed_in": "r²SCAN+U (U = 2.4 eV on Ni)", "starting_structure": "a calculated one from the Alexandria database"}, "values": {"sites": {"Mg": {"Vzz_1e21_V_per_m2": 0.57, "asymmetry": 0.0, "isotope": "25Mg", "quadrupole_coupling_size_MHz": 2.73, "highest_NQR_line_MHz": 0.82}, "Ni1": {"Vzz_1e21_V_per_m2": 0.4, "asymmetry": 0.0, "isotope": "61Ni", "quadrupole_coupling_size_MHz": 1.56, "highest_NQR_line_MHz": 0.781}, "Ni2": {"Vzz_1e21_V_per_m2": 0.44, "asymmetry": 0.0, "isotope": "61Ni", "quadrupole_coupling_size_MHz": 1.71, "highest_NQR_line_MHz": 0.857}, "Ir": {"Vzz_1e21_V_per_m2": 4.43, "asymmetry": 0.0, "Vzz_axis": "along c", "isotope": "191Ir", "quadrupole_coupling_size_MHz": 87.4, "highest_NQR_line_MHz": 43.7}, "O1": {"Vzz_1e21_V_per_m2": 6.09, "asymmetry": 0.94, "isotope": "17O", "quadrupole_coupling_size_MHz": 3.77, "highest_NQR_line_MHz": 1.01}, "O2": {"Vzz_1e21_V_per_m2": -6.7, "asymmetry": 0.9, "isotope": "17O", "quadrupole_coupling_size_MHz": 4.15, "highest_NQR_line_MHz": 1.11}}}, "ground_state": {"method": "r²SCAN+U", "program": "our DFT code", "energy_above_hull_meV_per_atom": 37, "magnetic_order": "ferrimagnetic"}, "notes_on_the_results": {"notes": ["By Löwdin's projections in our DFT code, Ir's d orbitals hold 6.61 electrons, and dxy + dx²−y² − (dxz + dyz)/2 − dz² is +0.04, with z along the axis of Vzz. These counts move charge from anions to cations, so they compare only between sites with like neighbours, and to about 0.03 electron. A positive imbalance makes Vzz more positive, but uneven p orbitals, which aren't counted, often outweigh it.", "The gradient at Ir is less sure than the known error says.", "The gradient at Ni1 and Ni2 is less sure than the known error says. In our repeats of gradients over 0.3 × 10²¹ V/m² that passed our other checks, our DFT code's and VASP's sizes differed by over a quarter at 17 of 48 sites of Ni, against 4% of the sites of most other elements.", "Where the asymmetry is near 1, Vzz's sign and axis say little.", "The remaining notes are on the crystal's structure and ground state.", "The electrons with a U may settle in several states, and this is the lowest that a search found in this cell.", "The crystal has moments on Ir, which has no U, and in our tests on such compounds the gap in r²SCAN+U was typically a third of HSE06's."]}, "run_times": {"this_property": ["Our DFT code, r²SCAN+U single point with electric field gradients (10 atoms, 432 k-points, spin-polarised): 53 s on 4 vCPUs (Intel Xeon).", "Our DFT code, r²SCAN+U single point (10 atoms, 432 k-points, spin-polarised): 32 s on 16 vCPUs (AMD EPYC).", "Together these used 12 vCPU-minutes."]}}